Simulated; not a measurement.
{"material": "amorphous Y₀.₈Al₀.₂O₁.₅ on Si", "family": "amorphous insulators on silicon, germanium and other cubic channels", "design": {"channel": "Si", "host": "Y", "guest": "Al", "share": 0.2, "nitrogen": 0}, "what": "one cell of amorphous Y₀.₈Al₀.₂O₁.₅", "formula": "Al8Y32O60", "method": "Quenched from the melt with the learned potential PET-MAD, which also gave the vibrations, and relaxed with its cell in r²SCAN (our DFT code). The gap with vibrations is from one snapshot, so its difference from the gap at rest is noisy. A gap is at Γ. It passes over one filled level for every 20 anions, and up to as many empty ones that are spread over fewer than ten atoms. The optical permittivity is from r²SCAN in VASP.", "check_against_measurements": {"summary": "This method failed its check, against internal photoemission from one group on 12 channels and photoemission from seven groups on silicon. Between channels, a change in the insulator's conduction edge over the channel's valence edge was 0.68 eV off (root mean square), where 0.5 was allowed and predicting no change gives 0.70. A change of insulator was 0.69 eV off for electrons, against 0.64, and 0.87 for holes, against 0.92. Without silica, both were about twice as far off as predicting no change. Against internal photoemission, the conduction edges of insulators other than silica lay 0.5 eV too low on silicon, on average, and 0.5 eV too high on germanium. Barriers for holes were 0.7 eV too high on average, and Al₂O₃'s and HfO₂'s on silicon 0.9 to 2.3 eV too high. Nine of the alloy channels weren't compared, SiGe among them. The channel's gap, which the barrier for electrons subtracts, is unchecked, as are the density, the permittivity and the bonds.", "properties": {}}, "caveats": ["By our own rule, a cell is partly crystallised if its cations' strongest Bragg peak is over half a perfect crystal's. Glassy ones have 0.15 to 0.4 of it, and some lie between.", "The hybrid's gaps of these glasses can miss those of real films by about 2 eV either way. Silica's is 9.9 eV against a measured 8.9 (Afanas'ev and Stesmans, 2000)."], "quench_ps": 14.1, "partly_crystallised": false, "density_g_cm3": 4.461, "optical_permittivity_zz": 3.466, "gap_ev": {"r2scan": 4.227, "hse06": 5.192, "dielectric_dependent_pbe0": 6.27, "dielectric_dependent_pbe0_with_vibrations": 6.136}, "cations": {"Al": {"anions_around": 4.0, "median_bond_angstrom": 1.768}, "Y": {"anions_around": 6.0, "median_bond_angstrom": 2.278}}, "largest_force_left_ev_angstrom": 0.033, "structure_from_learned_potential": {"lattice_angstrom": [[11.43, 0.0, 0.0], [0.0, 11.43, 0.0], [0.0, 0.0, 11.43]], "sites_fractional": [["Al", 0.0056, 0.4506, 0.0014], ["O", 0.1229, 0.437, 0.8997], ["O", 0.3672, 0.9722, 0.1086], ["Y", 0.4403, 0.6729, 0.0608], ["Y", 0.9247, 0.1439, 0.1098], ["Y", 0.6635, 0.4695, 0.1028], ["Y", 0.5874, 0.1708, 0.0264], ["Y", 0.3868, 0.5351, 0.6081], ["O", 0.9396, 0.3153, 0.0201], ["O", 0.5094, 0.416, 0.512], ["O", 0.6816, 0.4294, 0.7418], ["Y", 0.7027, 0.9096, 0.0786], ["O", 0.6604, 0.1771, 0.5075], ["Y", 0.3947, 0.9851, 0.9164], ["O", 0.4495, 0.407, 0.769], ["Y", 0.2406, 0.0979, 0.6539], ["Y", 0.4582, 0.4484, 0.3292], ["O", 0.5975, 0.9835, 0.9326], ["Al", 0.368, 0.1719, 0.4365], ["Y", 0.1753, 0.6496, 0.2382], ["O", 0.4814, 0.094, 0.373], ["O", 0.2418, 0.0886, 0.4559], ["Y", 0.9122, 0.4074, 0.3205], ["O", 0.6261, 0.8987, 0.6979], ["Y", 0.637, 0.6941, 0.32], ["Al", 0.2062, 0.3969, 0.3997], ["O", 0.6202, 0.8639, 0.4216], ["O", 0.2729, 0.5118, 0.3214], ["Y", 0.7987, 0.5106, 0.616], ["Al", 0.8987, 0.6852, 0.4055], ["Al", 0.0841, 0.8904, 0.8369], ["O", 0.8671, 0.9645, 0.1511], ["Y", 0.9945, 0.9452, 0.5829], ["O", 0.0816, 0.3265, 0.3475], ["Al", 0.9432, 0.8947, 0.2622], ["Y", 0.8962, 0.6917, 0.8297], ["O", 0.4818, 0.6733, 0.683], ["Y", 0.0868, 0.3825, 0.7128], ["O", 0.7878, 0.7669, 0.9766], ["O", 0.7825, 0.1321, 0.9683], ["Y", 0.7546, 0.0095, 0.7999], ["O", 0.4175, 0.1821, 0.949], ["O", 0.0881, 0.0679, 0.1847], ["O", 0.8534, 0.2233, 0.2697], ["O", 0.5376, 0.5668, 0.196], ["Y", 0.1017, 0.6283, 0.569], ["Y", 0.5638, 0.2882, 0.6364], ["O", 0.7129, 0.1833, 0.739], ["O", 0.355, 0.508, 0.9856], ["O", 0.5879, 0.5837, 0.9383], ["O", 0.185, 0.445, 0.5479], ["O", 0.4151, 0.1741, 0.5856], ["Y", 0.5912, 0.7432, 0.815], ["O", 0.8158, 0.9957, 0.6032], ["O", 0.6181, 0.0572, 0.179], ["Y", 0.7394, 0.8171, 0.564], ["Y", 0.3203, 0.3369, 0.8992], ["O", 0.3234, 0.7928, 0.2892], ["O", 0.3825, 0.9867, 0.7234], ["O", 0.4789, 0.6343, 0.4179], ["O", 0.2696, 0.6889, 0.5197], ["O", 0.2537, 0.7171, 0.0782], ["O", 0.0572, 0.5458, 0.1135], ["O", 0.2324, 0.6166, 0.7291], ["O", 0.0147, 0.5886, 0.3807], ["O", 0.328, 0.3032, 0.3758], ["Y", 0.2069, 0.6151, 0.9188], ["O", 0.9718, 0.5562, 0.6911], ["Y", 0.8426, 0.1972, 0.5817], ["Al", 0.374, 0.748, 0.4264], ["O", 0.4133, 0.7858, 0.8908], ["Y", 0.6614, 0.1819, 0.318], ["O", 0.2181, 0.2535, 0.7583], ["Y", 0.3313, 0.8009, 0.6865], ["O", 0.8853, 0.5389, 0.9537], ["O", 0.7641, 0.6341, 0.463], ["O", 0.9809, 0.9673, 0.3893], ["Y", 0.1893, 0.9157, 0.1126], ["O", 0.1523, 0.9012, 0.6929], ["O", 0.6285, 0.3498, 0.953], ["Y", 0.4679, 0.9388, 0.2612], ["O", 0.7497, 0.6861, 0.7095], ["O", 0.5901, 0.3237, 0.2115], ["O", 0.1827, 0.9655, 0.9275], ["O", 0.0663, 0.7488, 0.8986], ["Y", 0.0824, 0.1315, 0.368], ["O", 0.8428, 0.7719, 0.2897], ["O", 0.9142, 0.3165, 0.7175], ["Al", 0.573, 0.4578, 0.8496], ["O", 0.5738, 0.8004, 0.1663], ["O", 0.0342, 0.1341, 0.5693], ["Y", 0.8032, 0.3041, 0.8672], ["O", 0.802, 0.5411, 0.212], ["O", 0.9476, 0.7622, 0.5318], ["O", 0.0477, 0.7978, 0.1971], ["Y", 0.5248, 0.0015, 0.5619], ["O", 0.4007, 0.8726, 0.5128], ["O", 0.9355, 0.9137, 0.7938], ["Y", 0.9045, 0.6724, 0.1117], ["O", 0.8344, 0.3733, 0.4857]]}, "structure_after_r2scan": {"lattice_angstrom": [[11.485, 0.19, -0.145], [0.19, 11.448, -0.096], [-0.145, -0.096, 11.389]], "sites_fractional": [["Al", 0.0081, 0.4477, 0.9987], ["O", 0.1231, 0.428, 0.8972], ["O", 0.3595, 0.969, 0.11], ["Y", 0.4403, 0.6745, 0.0567], ["Y", 0.9225, 0.1452, 0.1107], ["Y", 0.6603, 0.4653, 0.1055], ["Y", 0.589, 0.1732, 0.0267], ["Y", 0.3837, 0.533, 0.6124], ["O", 0.9355, 0.3206, 0.027], ["O", 0.506, 0.4174, 0.5127], ["O", 0.6796, 0.4326, 0.7428], ["Y", 0.6982, 0.9071, 0.0834], ["O", 0.6673, 0.1945, 0.503], ["Y", 0.3941, 0.9888, 0.9215], ["O", 0.4483, 0.4065, 0.7666], ["Y", 0.24, 0.0956, 0.6501], ["Y", 0.4564, 0.45, 0.3297], ["O", 0.6004, 0.9873, 0.9342], ["Al", 0.3714, 0.1732, 0.4383], ["Y", 0.1764, 0.6532, 0.2381], ["O", 0.485, 0.0896, 0.3789], ["O", 0.2457, 0.0937, 0.4526], ["Y", 0.9134, 0.4058, 0.3224], ["O", 0.6297, 0.8985, 0.7003], ["Y", 0.6328, 0.6913, 0.3216], ["Al", 0.2076, 0.396, 0.3968], ["O", 0.6142, 0.8605, 0.4254], ["O", 0.2702, 0.5105, 0.3207], ["Y", 0.7989, 0.5107, 0.6198], ["Al", 0.8981, 0.6842, 0.4038], ["Al", 0.0853, 0.8937, 0.8329], ["O", 0.8581, 0.9721, 0.1582], ["Y", 0.9932, 0.9454, 0.5796], ["O", 0.0851, 0.324, 0.3437], ["Al", 0.9401, 0.8928, 0.2609], ["Y", 0.9018, 0.6962, 0.8287], ["O", 0.483, 0.6681, 0.6903], ["Y", 0.0836, 0.3778, 0.706], ["O", 0.7885, 0.769, 0.9737], ["O", 0.7827, 0.1375, 0.9677], ["Y", 0.7556, 0.0122, 0.8015], ["O", 0.4177, 0.1829, 0.952], ["O", 0.0854, 0.0655, 0.1821], ["O", 0.8547, 0.222, 0.2742], ["O", 0.5354, 0.5648, 0.1968], ["Y", 0.1029, 0.6279, 0.571], ["Y", 0.564, 0.2883, 0.636], ["O", 0.7151, 0.1855, 0.7378], ["O", 0.3573, 0.508, 0.9804], ["O", 0.5887, 0.5847, 0.9405], ["O", 0.1854, 0.4444, 0.5461], ["O", 0.4185, 0.1715, 0.589], ["Y", 0.5974, 0.7436, 0.8184], ["O", 0.814, 0.9974, 0.5993], ["O", 0.6085, 0.0548, 0.1782], ["Y", 0.7423, 0.8175, 0.5653], ["Y", 0.3221, 0.3363, 0.8945], ["O", 0.3183, 0.7955, 0.2931], ["O", 0.3801, 0.9846, 0.7279], ["O", 0.4784, 0.6355, 0.4156], ["O", 0.2694, 0.6859, 0.5217], ["O", 0.2537, 0.7151, 0.0772], ["O", 0.0643, 0.5485, 0.1052], ["O", 0.2333, 0.6172, 0.7333], ["O", 0.0158, 0.5888, 0.376], ["O", 0.3329, 0.3038, 0.3748], ["Y", 0.1989, 0.6077, 0.9228], ["O", 0.9751, 0.5562, 0.6894], ["Y", 0.8435, 0.1995, 0.5831], ["Al", 0.37, 0.7473, 0.4305], ["O", 0.4228, 0.792, 0.8946], ["Y", 0.6633, 0.1767, 0.3171], ["O", 0.2212, 0.2528, 0.752], ["Y", 0.3309, 0.7978, 0.6952], ["O", 0.8932, 0.5428, 0.9459], ["O", 0.7676, 0.633, 0.4607], ["O", 0.9881, 0.964, 0.387], ["Y", 0.1849, 0.9117, 0.1066], ["O", 0.151, 0.8992, 0.6905], ["O", 0.6249, 0.3504, 0.9504], ["Y", 0.4635, 0.9377, 0.2619], ["O", 0.753, 0.687, 0.7088], ["O", 0.5931, 0.3196, 0.2088], ["O", 0.183, 0.9689, 0.9242], ["O", 0.0712, 0.7547, 0.8946], ["Y", 0.0819, 0.1298, 0.3666], ["O", 0.842, 0.7729, 0.2879], ["O", 0.9126, 0.3179, 0.7227], ["Al", 0.5695, 0.4608, 0.8484], ["O", 0.5713, 0.7985, 0.1664], ["O", 0.0358, 0.1334, 0.5688], ["Y", 0.8008, 0.3072, 0.8684], ["O", 0.8025, 0.5386, 0.2088], ["O", 0.9462, 0.7628, 0.5315], ["O", 0.0426, 0.7971, 0.1896], ["Y", 0.517, 0.9931, 0.5671], ["O", 0.3944, 0.8685, 0.5222], ["O", 0.936, 0.9201, 0.7925], ["Y", 0.9024, 0.6667, 0.1111], ["O", 0.8491, 0.3762, 0.4904]]}, "run_times": ["r²SCAN and HSE06 on the channel's crystal in our DFT code (8 atoms): 26 s on 16 vCPUs (Intel Xeon).", "melt, quench and vibrations of the glass with PET-MAD, 6 runs (100 atoms): 1,628 to 1,835 s each on 4 vCPUs (AMD EPYC, Intel Xeon).", "r²SCAN relaxation of the glass in our DFT code, 6 runs (100 atoms): 88 to 340 s each on 16 vCPUs (AMD EPYC, Intel Xeon).", "levels of the glass in our DFT code, once with HSE06 and twice with dielectric-dependent PBE0, 6 runs (100 atoms): 212 to 380 s each on 16 vCPUs (AMD EPYC, Intel Xeon).", "melt and quench of the insulator on the channel with PET-MAD, 10 runs (219 atoms): 498 to 783 s each on 16 vCPUs (Intel Xeon).", "r²SCAN relaxation of the stack in our DFT code, 10 runs (219 atoms): 92 to 165 s each on 16 vCPUs (AMD EPYC, Intel Xeon)."]}